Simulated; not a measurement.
{"formula": "Mn(H2PO2)2", "space_group": "R-3", "property": "orbital make-up of the electronic states", "method": {"name": "r²SCAN, with Löwdin's projections of the states", "program": "our DFT code", "known_error": "In our tests on 61 crystals, our DFT code and VASP agreed within 0.05 eV on a centre and 1 point on a share nine times in ten, but another choice of orbitals often changes a share by 10 to 60% of itself, and typically moves a centre by 0.1 eV, or by 0.3 for an early metal's d and 0.7 for a metal's p."}, "notes": ["Our DFT code projects the states on free atoms' orbitals, made orthogonal by Löwdin's method, and our own script averages over energy, so counts and shares are approximate.", "A shell's centre is the mean energy of the middle 80% of its filled states, over all its element's atoms, and its marks are the means around their 10% and 90% points. Its count includes its share of the bonds, so a formally empty shell has one too.", "Energies are from the valence-band top, and states are counted down to −12 eV. A shell may have gaps between its marks, so its centre is a mean and needn't be a level. Weight in a distant band can pull a mark far out, and the centre too.", "The shares of the highest filled and the lowest empty state are means over any states that are degenerate with them. Those within 0.3 eV can differ, since a flatter band nearby can outweigh that state.", "The rest of the states lies in shells that aren't named, such as most elements' outer s, or in no orbital, as between the atoms. Most metals' empty p shells aren't projected on, so their neighbours' counts and shares take in part of that weight.", "The remaining notes are on the crystal's structure and ground state.", "r²SCAN can choose the wrong magnetic order, or give one to a crystal that really has none."], "caution": "Some of these results are doubtful; see the notes after them.", "structure": {"cell": {"a": 20.627, "c": 8.046}, "sites": [["Mn", "18f", 0.0273, 0.2947, 0.3104], ["H", "18f", 0.04, 0.5003, 0.3526], ["H", "18f", 0.0351, 0.2024, 0.8772], ["H", "18f", 0.0701, 0.8869, 0.613], ["H", "18f", 0.0883, 0.8483, 0.1239], ["P", "18f", 0.0228, 0.7866, 0.0605], ["P", "18f", 0.0772, 0.5498, 0.2196], ["O", "18f", 0.0147, 0.7157, 0.1393], ["O", "18f", 0.023, 0.79, 0.8737], ["O", "18f", 0.0412, 0.5982, 0.194], ["O", "18f", 0.0798, 0.5072, 0.0707]], "relaxed_in": "r²SCAN", "starting_structure": "a calculated one from the Materials Project"}, "values": {"filled_shells": {"Mn 3d": {"electrons_per_atom": 5.2, "centre_eV": -1.4, "lower_mark_eV": -4.8, "upper_mark_eV": -0.1}, "H 1s": {"electrons_per_atom": 1.0, "centre_eV": -5.91, "lower_mark_eV": -10.8, "upper_mark_eV": -2.4}, "P 3p": {"electrons_per_atom": 1.9, "centre_eV": -6.9, "lower_mark_eV": -9.3, "upper_mark_eV": -5.3}, "O 2p": {"electrons_per_atom": 5.1, "centre_eV": -4.5, "lower_mark_eV": -7.5, "upper_mark_eV": -2.4}}, "shares_within_0.3_eV_of_the_valence_band_top_percent": {"Mn 3d": 72, "O 2p": 19, "H 1s": 2, "P 3p": 2, "the rest": 5}, "shares_within_0.3_eV_of_the_conduction_band_bottom_percent": {"P 3p": 27, "Mn 3d": 23, "H 1s": 13, "O 2p": 4, "the rest": 32}, "shares_of_the_highest_filled_state_percent": {"Mn 3d": 70, "O 2p": 22, "H 1s": 2, "P 3p": 2, "the rest": 5}, "shares_of_the_lowest_empty_state_percent": {"P 3p": 30, "Mn 3d": 17, "H 1s": 16, "O 2p": 4, "the rest": 32}}, "ground_state": {"method": "r²SCAN", "program": "our DFT code", "energy_above_hull_meV_per_atom": 43, "magnetic_order": "antiferromagnetic"}, "notes_on_the_results": {"notes": ["What a shell has below the lowest energy that is counted, as in the 2s bands of N, O and F, is left out, so its count can be short. That limit may run through a band here, so the marks and centres of H 1s may depend on it.", "The remaining notes are on the crystal's structure and ground state.", "Without a U, the gap in r²SCAN of a compound with moments on an open d shell can be several times too narrow."]}, "run_times": {"this_property": ["Our DFT code, r²SCAN single point with density of states (132 atoms, 3×3×3 k-mesh, 5×5×5 k-mesh for the density of states, spin-polarised): 9.9 min on 16 vCPUs (AMD EPYC)."]}}